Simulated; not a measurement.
{"material": "amorphous SiO₂/largely crystalline HfO₂ with an oxide layer of 75% Ge and 25% Pr", "family": "dipole layers between amorphous silica and largely crystalline hafnia", "design": {"dopant": "Ge", "codopant": "Pr", "share": 25}, "added_cations_1e14_per_cm2": {"Ge": 5.44, "Pr": 1.81}, "method": "Learned potentials made this structure. NEP89 quenched the two films, and PET-MAD relaxed them, and then, with every mass set to 25 u, melted the middle of the stack at 5000 K, held it at 3200 K for 4.5 ps, cooled it to 1400 K in 9 ps and then to 100 K, and relaxed it. r²SCAN in our DFT code at 500 eV (PAW, Γ point, dipole correction) then relaxed it for up to 12 steps, towards 0.12 eV/Å. Atoms tagged 0 stayed where the potentials put them, and those tagged 2 moved as one body. The undoped stacks' and crystalline oxides' values were calculated beforehand in our DFT code, with the same PAW files. A threshold shift is the vacuum step of a blank, which is the same stack with a layer of HfO₂, less this stack's. The learned potential is poor for open 4f shells, so it melted La in place of Pr, and only the DFT relaxation tells the two apart. There Pr is trivalent, with its 4f electrons held in the core, so their levels are left out of the gap.", "check_against_measurements": "This method missed its check: for six elements, differences between mean shifts were 0.32 V off, where 0.25 was allowed and predicting no change gives 0.44. That supports a large change's direction, and not its size. The other quantities are unchecked. No measured shift was compared for Ge. No measured shift was compared for Pr.", "limits": "There is no silicon channel, gate metal or fixed charge, and the layer was put at the interface by hand. The potentials have no explicit long-range electrostatics. PET-MAD's energies favour large dipoles more than r²SCAN's do, so it probably exaggerates differences between layers. The slab's free faces can set its gap. The melt's height is fixed by an assumed volume for each oxide, which the added thickness mostly repeats.", "note": "This is one small glass. Its step scatters from glass to glass by 0.6 to 1.2 V, depending on the layer, so only the mean of many is a prediction. A state's shares are as our DFT code divides it among the atoms, and another division would give other shares.", "caution": "Some of these results are doubtful; see the notes after them.", "zero_of_the_shifts": "The blank only adds HfO₂ to HfO₂, which should shift nothing, yet its vacuum step lies 0.26 ± 0.05 V from that of the stack with no layer, for an unknown cause. So the zero of these shifts is unsure by about that much, and those from the blank were mostly more negative than the measured ones. This layer's mean shift is negative from the blank and positive from the stack with no layer, so the calculation doesn't show which way it moves a threshold.", "threshold_shift_of_all_cells_V": {"mean": -0.194, "standard_error": 0.071, "cells": 126, "mean_from_the_stack_with_no_layer": 0.079}, "r2SCAN": {"vacuum_step_hafnia_less_silica_eV": -1.983, "slab_gap_eV": 3.732, "highest_filled_state_shares": {"Si": 0.04, "O": 0.96, "Hf": 0.0, "Ge": 0.0, "Pr": 0.01}, "lowest_empty_state_shares": {"Si": 0.01, "O": 0.5, "Hf": 0.32, "Ge": 0.15, "Pr": 0.01}, "threshold_shift_V": 0.117, "largest_force_left_eV_per_angstrom": 0.105, "dopants": {"Ge": {"effective_coordination_number": 4.19, "oxygen_bond_angstrom": 1.779, "share_of_its_oxygens_on_Si": 0.3, "share_of_its_oxygens_on_Hf": 0.57}, "Pr": {"effective_coordination_number": 4.44, "oxygen_bond_angstrom": 2.338, "share_of_its_oxygens_on_Si": 0.3, "share_of_its_oxygens_on_Hf": 0.4}}, "Si_O_Si_bridges": 43, "oxygens_on_one_Si": 10, "O_O_bonds": 0}, "structure_from_the_learned_potentials": {"cell_angstrom": [10.5, 10.5, 29.0], "elements": "Si O O O O Si O Si O O O O O O O O Si O O O O Si Si O Si Si Si Si O O O O O O O O O Si O O O Si Si O O O Si O Si Si Si Si O O Si O O O O O O O Si Si O O Si Si O Si O O O O O O O Hf O O O O O O Hf Hf Hf Hf Hf Hf Hf O O Hf Hf Hf Hf Hf Hf Hf Hf Hf Hf O O O O O Hf O O O Hf O O Hf O O O O O O O O O O O O O Hf O O Hf O O O O O Hf O O O O O O O Ge Ge O O O O O O O Ge Ge O Pr Ge Ge O O O O O Pr", "tags": "00000110011001011111111110001000100000011011111001110100100101001111111022111212111212111222212111111221221221112122111222122212221122221112211211111111111111111111111", "positions_angstrom": [[9.438, 1.567, 7.33], [3.667, 6.087, 7.49], [10.252, 8.343, 5.71], [7.912, 2.169, 7.483], [0.241, 3.894, 8.612], [0.627, 8.982, 11.518], [9.406, 0.216, 19.587], [0.986, 3.529, 7.238], [6.335, 0.138, 7.245], [5.61, 5.745, 12.167], [4.295, 0.062, 10.647], [3.45, 8.221, 9.013], [4.907, 9.695, 5.353], [0.808, 2.033, 11.031], [9.073, 8.654, 8.209], [3.209, 6.081, 10.993], [1.911, 5.716, 11.863], [6.904, 0.411, 11.083], [0.722, 5.276, 10.86], [2.828, 2.006, 17.532], [4.271, 9.914, 13.259], [4.746, 6.598, 11.085], [5.752, 2.562, 13.024], [1.544, 6.931, 12.91], [10.078, 4.909, 9.733], [6.342, 1.71, 7.6], [2.511, 9.424, 8.423], [1.383, 8.343, 5.913], [7.248, 3.218, 12.822], [2.467, 2.821, 7.361], [5.47, 8.047, 7.293], [5.261, 2.635, 6.784], [8.316, 5.535, 12.923], [9.355, 0.16, 6.55], [1.267, 4.969, 6.564], [10.402, 2.577, 6.474], [9.43, 6.233, 8.95], [3.481, 10.419, 5.765], [10.253, 1.352, 8.724], [1.823, 10.48, 9.422], [5.303, 6.523, 9.548], [2.72, 5.62, 6.243], [4.812, 0.2, 14.552], [8.897, 4.171, 10.662], [5.774, 1.791, 9.114], [4.694, 8.142, 11.552], [2.874, 3.398, 13.826], [7.583, 8.795, 5.965], [6.082, 9.27, 6.43], [5.581, 1.097, 10.553], [3.833, 9.484, 11.764], [9.339, 7.748, 9.547], [2.229, 6.995, 5.48], [9.73, 8.99, 17.415], [9.071, 9.065, 6.621], [2.196, 9.582, 5.195], [2.354, 4.537, 12.846], [1.453, 8.596, 7.519], [3.56, 4.339, 5.577], [8.232, 7.993, 10.652], [3.37, 10.364, 7.405], [0.334, 7.911, 10.336], [4.518, 7.212, 8.302], [3.714, 2.834, 6.264], [5.965, 1.226, 13.973], [9.928, 3.419, 12.954], [0.453, 2.165, 12.614], [8.56, 4.081, 12.267], [10.257, 10.244, 10.883], [0.55, 0.814, 9.975], [5.139, 2.302, 11.569], [3.457, 1.497, 5.334], [0.36, 9.87, 21.779], [3.864, 2.096, 21.987], [1.995, 3.738, 20.158], [2.375, 3.77, 15.339], [2.193, 1.175, 20.47], [7.363, 0.624, 23.368], [5.403, 3.305, 20.202], [7.358, 9.87, 21.78], [5.004, 7.378, 17.259], [6.138, 8.396, 20.122], [0.26, 2.765, 18.176], [5.61, 7.031, 23.798], [7.446, 6.827, 19.727], [3.862, 0.622, 23.366], [7.297, 3.476, 19.434], [7.295, 10.175, 19.651], [2.159, 0.354, 16.539], [2.111, 8.461, 22.263], [9.111, 3.214, 22.283], [9.109, 4.588, 23.752], [2.112, 1.774, 23.803], [9.684, 6.869, 17.015], [5.611, 8.461, 22.263], [0.162, 8.998, 19.328], [0.356, 1.583, 19.757], [6.223, 5.49, 17.01], [3.189, 10.254, 19.663], [2.85, 7.081, 17.718], [3.838, 4.569, 19.669], [7.36, 5.88, 23.378], [3.86, 5.881, 23.377], [3.542, 0.889, 15.245], [9.11, 7.03, 23.798], [5.609, 9.835, 23.73], [6.807, 7.866, 13.676], [2.109, 4.588, 23.752], [5.612, 3.212, 22.284], [2.07, 8.678, 20.131], [4.496, 3.312, 13.797], [1.277, 0.04, 18.485], [0.36, 5.88, 23.376], [2.451, 6.772, 15.757], [3.859, 4.62, 21.798], [0.362, 0.624, 23.366], [8.38, 1.217, 16.821], [7.742, 6.804, 17.582], [5.068, 10.268, 18.76], [0.36, 4.622, 21.797], [5.61, 4.589, 23.752], [7.361, 4.622, 21.797], [3.571, 6.46, 19.437], [0.361, 2.099, 21.988], [9.114, 9.833, 23.731], [2.11, 7.03, 23.796], [0.44, 0.878, 15.696], [3.861, 7.344, 21.981], [0.36, 7.344, 21.98], [9.111, 8.459, 22.263], [7.142, 9.396, 17.663], [9.076, 5.659, 19.666], [2.113, 3.213, 22.283], [9.112, 1.773, 23.805], [7.36, 7.343, 21.98], [7.363, 2.098, 21.989], [6.154, 5.427, 19.207], [2.173, 4.889, 17.967], [0.244, 4.584, 19.196], [5.614, 1.773, 23.805], [2.112, 9.835, 23.731], [8.881, 8.368, 20.106], [7.062, 1.543, 19.326], [3.856, 9.869, 21.778], [5.496, 9.77, 15.697], [10.087, 4.976, 17.264], [1.307, 7.386, 14.594], [5.248, 9.159, 17.334], [4.527, 4.311, 17.447], [10.347, 8.876, 12.965], [6.44, 5.436, 15.055], [2.207, 9.302, 11.755], [10.081, 0.94, 13.236], [3.203, 9.206, 17.478], [1.886, 2.17, 13.388], [2.955, 3.64, 16.961], [10.47, 10.134, 14.379], [10.204, 6.941, 15.143], [9.472, 2.979, 16.17], [8.488, 10.035, 16.653], [6.755, 6.191, 13.476], [8.827, 9.664, 14.957], [0.788, 7.233, 18.307], [1.407, 9.18, 14.988], [9.315, 3.12, 20.161], [7.453, 3.899, 17.475], [7.851, 9.375, 12.376]]}, "structure_after_r2SCAN": {"cell_angstrom": [10.5, 10.5, 29.0], "elements": "Si O O O O Si O Si O O O O O O O O Si O O O O Si Si O Si Si Si Si O O O O O O O O O Si O O O Si Si O O O Si O Si Si Si Si O O Si O O O O O O O Si Si O O Si Si O Si O O O O O O O Hf O O O O O O Hf Hf Hf Hf Hf Hf Hf O O Hf Hf Hf Hf Hf Hf Hf Hf Hf Hf O O O O O Hf O O O Hf O O Hf O O O O O O O O O O O O O Hf O O Hf O O O O O Hf O O O O O O O Ge Ge O O O O O O O Ge Ge O Pr Ge Ge O O O O O Pr", "tags": "00000110011001011111111110001000100000011011111001110100100101001111111022111212111212111222212111111221221221112122111222122212221122221112211211111111111111111111111", "positions_angstrom": [[9.438, 1.567, 7.33], [3.667, 6.087, 7.49], [10.252, 8.343, 5.71], [7.912, 2.169, 7.483], [0.241, 3.894, 8.612], [0.724, 8.971, 11.427], [9.592, 0.175, 19.392], [0.986, 3.529, 7.238], [6.335, 0.138, 7.245], [5.739, 5.683, 12.06], [4.424, -0.041, 10.557], [3.45, 8.221, 9.013], [4.907, 9.695, 5.353], [0.83, 2.052, 10.983], [9.073, 8.654, 8.209], [3.319, 5.872, 10.876], [2.005, 5.651, 11.765], [7.001, 0.446, 11.061], [0.751, 5.294, 10.82], [2.989, 1.936, 17.417], [4.406, 9.905, 13.156], [4.808, 6.505, 11.017], [5.818, 2.55, 12.959], [1.768, 6.928, 12.771], [10.095, 4.916, 9.713], [6.342, 1.71, 7.6], [2.511, 9.424, 8.423], [1.383, 8.343, 5.913], [7.302, 3.214, 12.741], [2.467, 2.821, 7.361], [5.47, 8.047, 7.293], [5.261, 2.635, 6.784], [8.437, 5.514, 12.894], [9.355, 0.16, 6.55], [1.267, 4.969, 6.564], [10.402, 2.577, 6.474], [9.43, 6.233, 8.95], [3.481, 10.419, 5.765], [10.253, 1.352, 8.724], [1.858, 10.506, 9.412], [5.375, 6.527, 9.492], [2.72, 5.62, 6.243], [4.962, 0.173, 14.446], [8.955, 4.135, 10.641], [5.796, 1.806, 9.11], [4.636, 8.01, 11.554], [2.933, 3.334, 13.732], [7.583, 8.795, 5.965], [6.082, 9.27, 6.43], [5.65, 1.059, 10.523], [3.913, 9.43, 11.696], [9.392, 7.751, 9.528], [2.229, 6.995, 5.48], [9.908, 8.944, 17.252], [9.071, 9.065, 6.621], [2.196, 9.582, 5.195], [2.342, 4.46, 12.778], [1.453, 8.596, 7.519], [3.56, 4.339, 5.577], [8.339, 7.99, 10.68], [3.37, 10.364, 7.405], [0.428, 7.927, 10.23], [4.518, 7.212, 8.302], [3.714, 2.834, 6.264], [6.095, 1.231, 13.908], [9.983, 3.375, 12.963], [0.513, 2.134, 12.567], [8.63, 4.06, 12.236], [10.305, 10.233, 10.853], [0.576, 0.823, 9.949], [5.145, 2.235, 11.545], [3.457, 1.497, 5.334], [0.545, 9.81, 21.57], [4.049, 2.036, 21.778], [2.162, 3.645, 19.958], [2.408, 3.678, 15.244], [2.371, 1.099, 20.307], [7.548, 0.564, 23.159], [5.59, 3.236, 20.0], [7.544, 9.81, 21.572], [5.184, 7.325, 17.113], [6.309, 8.336, 19.925], [0.438, 2.712, 17.956], [5.796, 6.971, 23.59], [7.621, 6.784, 19.497], [4.047, 0.562, 23.157], [7.482, 3.417, 19.214], [7.494, 10.132, 19.468], [2.322, 0.287, 16.4], [2.296, 8.401, 22.054], [9.297, 3.154, 22.074], [9.294, 4.528, 23.543], [2.297, 1.714, 23.594], [9.856, 6.82, 16.83], [5.796, 8.401, 22.054], [0.348, 8.94, 19.148], [0.555, 1.54, 19.55], [6.376, 5.428, 16.831], [3.381, 10.204, 19.48], [3.029, 7.04, 17.572], [4.024, 4.487, 19.471], [7.545, 5.821, 23.169], [4.045, 5.821, 23.168], [3.698, 0.871, 15.134], [9.295, 6.97, 23.589], [5.795, 9.775, 23.521], [6.914, 7.894, 13.522], [2.294, 4.528, 23.543], [5.797, 3.153, 22.075], [2.269, 8.604, 19.921], [4.556, 3.296, 13.733], [1.451, -0.013, 18.325], [0.546, 5.82, 23.167], [2.69, 6.722, 15.6], [4.044, 4.561, 21.589], [0.547, 0.564, 23.157], [8.512, 1.157, 16.64], [7.91, 6.735, 17.371], [5.256, 10.228, 18.585], [0.545, 4.562, 21.588], [5.796, 4.529, 23.543], [7.546, 4.563, 21.588], [3.776, 6.375, 19.256], [0.546, 2.039, 21.779], [9.299, 9.773, 23.522], [2.295, 6.97, 23.588], [0.585, 0.806, 15.579], [4.046, 7.284, 21.772], [0.545, 7.284, 21.771], [9.296, 8.4, 22.054], [7.325, 9.309, 17.507], [9.27, 5.64, 19.458], [2.298, 3.153, 22.074], [9.297, 1.713, 23.596], [7.546, 7.284, 21.771], [7.548, 2.039, 21.78], [6.342, 5.351, 19.024], [2.334, 4.84, 17.802], [0.418, 4.539, 18.983], [5.799, 1.713, 23.596], [2.297, 9.776, 23.523], [9.063, 8.324, 19.914], [7.257, 1.49, 19.137], [4.041, 9.809, 21.569], [5.661, 9.721, 15.553], [10.25, 4.93, 17.064], [1.538, 7.342, 14.46], [5.442, 9.099, 17.181], [4.683, 4.238, 17.26], [10.47, 8.823, 12.875], [6.521, 5.435, 14.891], [2.281, 9.341, 11.7], [10.15, 0.898, 13.178], [3.368, 9.155, 17.325], [1.965, 2.083, 13.304], [3.097, 3.563, 16.822], [10.631, 10.064, 14.271], [10.437, 6.883, 14.983], [9.672, 2.914, 15.976], [8.648, 9.982, 16.498], [6.863, 6.22, 13.341], [8.988, 9.563, 14.823], [0.96, 7.178, 18.116], [1.596, 9.134, 14.852], [9.501, 3.081, 19.944], [7.635, 3.841, 17.261], [8.043, 9.447, 12.336]]}, "notes_on_the_results": {"known_limit": "Where our DFT code holds a lanthanide's 4f shell in the core, it uses pslibrary's PAW files with an added f projector. That projector was set by agreement with VASP, so a repeat in VASP isn't wholly independent. "}, "run_times": ["melt and quench of 2 cells with the learned potential PET-MAD, 64 runs (167 atoms): 2,354 to 7,652 s each on 4 vCPUs (AMD EPYC, Intel Xeon).", "r²SCAN relaxation in our DFT code, 128 runs (167 atoms): 115 to 1,089 s each on 16 vCPUs (AMD EPYC, Intel Xeon).", "HSE06 single point in our DFT code, 4 runs (167 atoms): 449 to 905 s each on 16 vCPUs (AMD EPYC, Intel Xeon)."]}